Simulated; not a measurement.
{"material": "amorphous HfO₂", "defect": "Mg in place of Hf", "method": "These results are calculated by density functional theory, in the hybrid HSE06 unless a key names another functional. The film is modelled by 6 periodic cells, with no surface, which were chosen from 12 for a low energy and a wide gap. First the learned potential PET-MAD-S 1.6 quenched them from the melt at about 70 K/ps, with springs to keep hot anions from pairing. r²SCAN then aged each by keeping whichever of over 100 local disturbances lowered it, and r²SCAN+rVV10 relaxed it to zero stress. Plain r²SCAN then relaxed its atoms once more. Each site is a random Hf atom of a cell. The film only relaxes about the defect, and isn't melted or annealed with it, so an impurity that was there during growth may be bonded otherwise. Our plane-wave PAW DFT code relaxed each charge at fixed volume and spin, first in r²SCAN (500 eV) from distorted starts and from the neighbouring charges' structures, and then in HSE06 (450 eV) from the best of those, at Γ. Spin–orbit coupling and zero-point motion are left out. Charged cells have Kumagai and Oba's correction, and vertical levels that of Gake et al., both in our own code, with the film's dielectric constants from perturbation theory in r²SCAN, at Γ in one to three of its cells.", "known_error": "In our tests, mostly on vacancies, H and main-group guests in oxides and nitrides, a site's thermodynamic level in HSE06 moved by 0.05 eV in VASP at the same structures (root mean square), by 0.2 in a cell four times as large, and by 0.2 with 60% more starts, which moved a mean of six sites by 0.1. Most hardly moved, and a few by 1 eV or more. Those starts moved HSE06's vertical levels by 0.4 eV, and formation energies in both HSE06 and r²SCAN by 0.2, apart from two sites in Si₃N₄. Where we compared them, HSE06's gaps of such cells lay from about 1.5 eV under measured ones (SiO₂ and AlN) to about 1 over (Nb₂O₅), so whether a level near an edge is in a real film's gap isn't settled.", "check_against_measurements": "In HSE06, eleven vertical levels in amorphous oxides were 0.9 eV from measured absorption, photoemission and detrapping energies (root mean square), which misses our bar of 0.6, though an absorption also has the attraction that these leave out. The error in a change was 1.2 eV, against 2.1 for predicting none. HSE06's thermodynamic levels in two silicate glasses failed against redox potentials in melts: under 80% of pairs were in order, and changes were worse than predicting none. A melt compensates each charge and these cells don't, and the errors follow the defect's charge, by about 1 eV for each unit.", "definitions": "A level is the Fermi level at which two relaxed charges are equal in energy, whatever barrier lies between them. A vertical level keeps the atoms of its first charge, and has no attraction between electron and hole. Each method's edges are its own highest filled and lowest empty levels of the same cell with nothing added. They can be tail states, and they and the film's own traps can lie on the miscoordinated atoms that a fast quench leaves. U is the level at which a charge gains an electron less that at which it loses one. It is given only at sites where every carrier is on or beside the defect, and the spin on the Mg changes in both steps with no bond between anions made or broken, so its mean needn't be the difference of the mean levels. A carrier counts as spread if under about half of it lies in a sphere of 15 atoms' volume. So small a cell can't hold a shallow, hydrogen-like state. A state with no unpaired electron is spin-restricted. Each method has its own state of each charge, which is the lowest that it found, except that one with a spread carrier has to be 0.7 eV lower to count, and one with a carrier trapped elsewhere 0.5 eV. Charges that weren't tried can be lower, as the film itself can trap further carriers. A bond is any contact within 0.45 Å of the covalent radii's sum that no third atom bridges at over 80°. Formation energies have the Fermi level at the method's own valence edge, and exchange atoms with hcp Mg and hcp Hf. They leave out what the glass itself gained, where undoing the defect shows a gain. If the Mg held all the change, its formal valence would be the charge plus 4. An atom's spin or share is that in its Voronoi cell.", "charges_tried": ["0", "−1", "−2"], "site": "3 of 6", "place_angstrom": [10.41, 8.07, 0.11], "bonds_of_the_Hf_that_was_there_in_r2scan": "O at 2.04, O at 2.04, O at 2.08, O at 2.16, O at 2.19, O at 2.20, O at 2.22 Å", "the_host_cells_atoms_by_number_of_bonds_in_r2scan": {"Hf": {"5": 1, "6": 13, "7": 21, "8": 1}, "O": {"2": 1, "3": 49, "4": 21, "5": 1}}, "structure_before_relaxing_made_from_the_r2scan_host": {"lattice_angstrom": [[10.938, -0.028, -0.03], [-0.025, 11.198, -0.152], [-0.032, -0.155, 10.97]], "positions_angstrom": {"Hf1": [6.68, 6.66, 3.52], "Hf2": [5.98, 1.16, 1.39], "Hf3": [10.53, 9.28, 6.73], "Hf4": [8.79, 0.35, 9.76], "Hf5": [5.12, 8.15, 1.07], "Hf6": [5.06, 5.29, 9.14], "Hf7": [2.03, 9.23, 1.51], "Hf8": [10.78, 1.2, 7.3], "Hf9": [0.88, 11.02, 4.26], "Hf10": [2.1, 4.07, 8.31], "Hf11": [7.64, 8.37, 9.2], "Hf12": [6.44, 10.15, 6.79], "Hf13": [2.28, 2.23, 1.56], "Hf14": [1.04, 5.84, 5.53], "Hf15": [5.57, 2.1, 8.78], "Hf16": [10.15, 6.3, 8.27], "Hf17": [4.31, 5.18, 5.21], "Hf18": [4.87, 4.41, 1.29], "Hf19": [6.79, 6.37, 6.71], "Hf20": [10.22, 4.42, 2.96], "Hf21": [9.7, 7.99, 3.35], "Hf22": [2.2, 5.89, 10.92], "Hf23": [1.15, -0.02, 10.28], "Hf24": [4.48, 10.11, 9.85], "Hf25": [7.17, 3.62, 3.73], "Hf26": [3.73, 8.35, 4.34], "Hf27": [1.99, 2.65, 5.27], "Hf28": [8.8, 1.16, 4.87], "Hf29": [8.14, 5.59, 0.51], "Hf30": [3.17, 10.43, 6.83], "Hf31": [6.45, 10.24, 3.34], "Hf32": [9.12, 10.87, 1.59], "Hf33": [5.0, 1.33, 5.14], "Hf34": [8.44, 3.49, 8.12], "Hf35": [10.64, 3.07, 10.77], "O36": [4.13, 3.11, 4.81], "O37": [10.12, 0.3, 3.44], "O38": [2.72, 10.81, 8.86], "O39": [5.93, 8.7, 10.24], "O40": [3.45, 8.84, 10.97], "O41": [2.77, 8.72, 6.07], "O42": [6.44, 3.84, 8.11], "O43": [6.55, 6.6, 8.76], "O44": [6.88, 2.2, 5.1], "O45": [9.47, 10.98, 6.2], "O46": [2.85, 4.48, 1.15], "O47": [9.28, 4.02, 1.08], "O48": [10.67, 6.25, 3.95], "O49": [9.57, 6.83, 1.56], "O50": [7.49, 10.39, 8.51], "O51": [5.23, 0.78, 10.31], "O52": [7.72, 0.53, 11.42], "O53": [2.3, 9.81, 3.5], "O54": [0.19, 7.32, 6.65], "O55": [2.79, 6.46, 4.64], "O56": [10.61, 10.83, 8.56], "O57": [3.47, 7.97, 2.3], "O58": [5.57, 10.28, 1.34], "O59": [8.95, 9.64, -0.3], "O60": [5.37, 0.91, 7.2], "O61": [8.14, 7.46, 4.57], "O62": [7.1, 8.33, 7.02], "O63": [10.7, 9.17, 4.68], "O64": [1.09, 4.36, 10.06], "O65": [9.1, 3.02, 3.86], "O66": [0.47, 6.8, 9.77], "O67": [8.19, 9.33, 2.62], "O68": [4.89, 10.07, 5.2], "O69": [5.29, 7.09, 5.11], "O70": [1.27, 7.32, 1.15], "O71": [0.41, 4.92, 7.39], "O72": [1.51, 1.97, 10.61], "O73": [8.54, 5.43, 7.22], "O74": [4.37, 6.29, 0.14], "O75": [7.69, 0.67, 2.88], "O76": [10.01, 2.09, 9.04], "O77": [4.01, 3.38, 8.98], "O78": [9.32, 4.5, 9.63], "O79": [0.77, 4.07, 4.46], "O80": [5.13, 5.16, 3.13], "O81": [9.46, 8.28, 8.15], "O82": [4.26, 2.41, 1.27], "O83": [7.54, 1.86, 9.11], "O84": [6.68, 6.8, 1.4], "O85": [0.9, 9.48, -0.3], "O86": [7.26, 10.9, 5.1], "O87": [6.61, 5.03, 5.09], "O88": [9.15, 2.34, 6.62], "O89": [2.61, 4.49, 6.27], "O90": [5.66, 8.41, 3.12], "O91": [1.95, 1.58, 3.46], "O92": [3.05, 0.81, 5.67], "O93": [2.23, 11.33, 0.97], "O94": [5.2, 0.71, 3.31], "O95": [0.23, 1.56, 5.35], "O96": [3.02, 5.78, 8.99], "O97": [1.09, 10.68, 6.47], "O98": [4.92, 5.58, 7.08], "O99": [10.31, 0.84, 0.31], "O100": [0.56, 3.38, 1.78], "O101": [10.72, 9.29, 1.93], "O102": [6.3, 4.62, -0.23], "O103": [8.11, 5.24, 2.87], "O104": [4.79, 9.66, 7.92], "O105": [6.48, 3.09, 1.97], "O106": [8.74, 6.89, 10.13], "O107": [1.59, 2.31, 7.4], "Mg108": [10.41, 8.07, 0.11]}}, "gap_in_hse06_ev": 5.76, "gap_in_r2scan_ev": 4.62, "levels": [{"charges": "0/−1", "above_valence_edge_in_hse06_ev": 2.61, "below_conduction_edge_in_hse06_ev": 3.14, "above_valence_edge_in_r2scan_ev": 1.42, "notes_on_hse06": ["Here a carrier lies mainly on the film's atoms beyond the defect's first neighbours at charge 0, in a trap that the film has anyway or that the defect made."]}, {"charges": "−1/−2", "above_valence_edge_in_hse06_ev": 1.23, "below_conduction_edge_in_hse06_ev": 4.53, "above_valence_edge_in_r2scan_ev": 0.72, "notes_on_hse06": ["Here the spin changes on the atoms beside the Mg, and hardly on the Mg itself."]}, {"charges": "0/−2", "above_valence_edge_in_hse06_ev": 1.92, "below_conduction_edge_in_hse06_ev": 3.84, "above_valence_edge_in_r2scan_ev": 1.07, "notes_on_hse06": ["Here a carrier lies mainly on the film's atoms beyond the defect's first neighbours at charge 0, in a trap that the film has anyway or that the defect made."]}], "vertical_levels": [{"from_charge": "−1", "to_charge": "−2", "above_valence_edge_in_hse06_ev": 2.74, "below_conduction_edge_in_hse06_ev": 3.01}, {"from_charge": "−2", "to_charge": "−1", "above_valence_edge_in_hse06_ev": 0.2, "below_conduction_edge_in_hse06_ev": 5.56}], "states_in_hse06": [{"charge": "0", "unpaired_electrons": 0, "carriers": "some trapped elsewhere in the film", "lowest_of_the_charges_tried_at_fermi_levels": "below 1.92 eV", "formation_energy_in_r2scan_ev": 6.35, "bonds_of_the_added_Mg": "O at 1.93, O at 2.04, O at 2.05, O at 2.06, O at 2.07 Å", "new_bonds_between_anions": ["O57–O70 at 1.45 Å"], "trapped_pairs": [{"what": "two holes, in a new bond", "mainly_on": [{"atom": "O57", "from_the_added_atom_angstrom": 4.6, "bonds": "O at 1.45, Hf at 2.27, Hf at 2.28, Hf at 2.39 Å"}, {"atom": "O70", "from_the_added_atom_angstrom": 3.3, "bonds": "O at 1.45, Hf at 2.15, Hf at 2.18 Å"}]}], "other_minima": [{"uncorrected_energy_over_this_in_hse06_ev": 0.25, "unpaired_electrons": 0}, {"uncorrected_energy_over_this_in_hse06_ev": 0.99, "unpaired_electrons": 0}], "unpaired_electrons_tried_in_either_method": [0, 2], "starts": {"HSE06": 5, "r²SCAN": 18}, "largest_force_ev_per_angstrom": 0.03, "relaxed_positions_of_atoms_that_moved_over_0.15_angstrom": {"Hf5": [5.14, 8.07, 0.91], "Hf7": [2.02, 9.42, 1.52], "Hf9": [0.72, 10.88, 4.11], "Hf15": [5.64, 2.22, 8.85], "Hf16": [10.24, 6.34, 8.46], "Hf29": [8.49, 5.84, 0.67], "O37": [9.95, 0.36, 3.44], "O42": [6.55, 3.92, 7.98], "O49": [9.81, 7.03, 1.53], "O54": [0.3, 7.34, 6.8], "O57": [3.31, 7.67, 2.21], "O60": [5.54, 0.95, 7.21], "O66": [0.54, 6.78, 10.06], "O70": [2.06, 7.26, 1.61], "O73": [8.63, 5.53, 7.3], "O77": [3.98, 3.33, 8.51], "O82": [4.25, 2.38, 1.44], "O85": [0.84, 9.51, -0.12], "O90": [5.46, 8.36, 2.96], "O92": [3.17, 0.85, 5.79], "O101": [10.98, 9.55, 2.29], "O102": [5.71, 3.99, -0.55], "O103": [8.21, 5.35, 2.9], "Mg108": [10.28, 8.28, -0.05]}}, {"charge": "−1", "unpaired_electrons": 1, "carriers": "on or beside the defect", "formation_energy_in_r2scan_ev": 7.77, "correction_included_in_hse06_ev": 0.28, "bonds_of_the_added_Mg": "O at 1.94, O at 2.02, O at 2.08, O at 2.19, O at 2.29, O at 2.36, O at 2.39 Å", "atoms_with_most_spin": [{"atom": "O66", "spin": 0.76, "from_the_added_atom_angstrom": 2.3, "bonds": "Hf at 2.09, Hf at 2.24, Mg at 2.29 Å"}, {"atom": "O64", "spin": 0.15, "from_the_added_atom_angstrom": 4.1, "bonds": "Hf at 2.06, Hf at 2.08, Hf at 2.12 Å"}], "other_minima": [{"uncorrected_energy_over_this_in_hse06_ev": -0.42, "unpaired_electrons": 1, "carriers": "some trapped elsewhere in the film"}, {"uncorrected_energy_over_this_in_hse06_ev": -0.18, "unpaired_electrons": 1, "carriers": "some trapped elsewhere in the film"}, {"uncorrected_energy_over_this_in_hse06_ev": 0.05, "unpaired_electrons": 1}], "unpaired_electrons_tried_in_either_method": [1], "starts": {"HSE06": 4, "r²SCAN": 14}, "largest_force_ev_per_angstrom": 0.028, "relaxed_positions_of_atoms_that_moved_over_0.15_angstrom": {"Hf7": [2.0, 9.05, 1.46], "Hf9": [0.85, 11.08, 3.57], "Hf29": [8.41, 5.82, 0.54], "Hf32": [9.0, 10.92, 1.51], "O37": [9.97, 0.52, 3.27], "O38": [2.76, 10.82, 9.05], "O42": [6.5, 3.9, 7.97], "O43": [6.56, 6.49, 8.88], "O47": [9.35, 4.15, 1.11], "O49": [9.54, 7.04, 1.54], "O56": [10.51, 10.93, 8.72], "O63": [10.75, 9.32, 4.61], "O66": [0.65, 6.76, 9.71], "O68": [4.99, 9.98, 5.12], "O77": [3.92, 3.33, 8.55], "O84": [6.67, 6.58, 1.33], "O92": [3.15, 0.81, 5.83], "O93": [1.82, 11.33, 1.22], "O95": [0.39, 1.2, 5.3], "O97": [1.09, 10.6, 6.91], "O99": [10.23, 0.97, 0.29], "O101": [10.85, 9.52, 2.05], "O102": [5.71, 3.97, -0.52], "O106": [8.9, 6.97, 10.04]}}, {"charge": "−2", "unpaired_electrons": 0, "lowest_of_the_charges_tried_at_fermi_levels": "above 1.92 eV", "formation_energy_in_r2scan_ev": 8.49, "correction_included_in_hse06_ev": 0.73, "bonds_of_the_added_Mg": "O at 1.94, O at 2.05, O at 2.06, O at 2.11, O at 2.28, O at 2.35 Å", "unpaired_electrons_tried_in_either_method": [0], "starts": {"HSE06": 3, "r²SCAN": 10}, "largest_force_ev_per_angstrom": 0.019, "relaxed_positions_of_atoms_that_moved_over_0.15_angstrom": {"Hf7": [2.0, 9.06, 1.5], "Hf9": [0.87, 11.11, 3.52], "Hf15": [5.6, 2.24, 8.84], "Hf23": [1.05, -0.09, 10.39], "Hf29": [8.4, 5.8, 0.55], "Hf30": [3.07, 10.44, 6.97], "Hf32": [9.0, 10.91, 1.5], "O37": [9.97, 0.52, 3.27], "O38": [2.75, 10.82, 9.07], "O42": [6.52, 3.91, 7.96], "O49": [9.55, 7.02, 1.53], "O56": [10.53, 10.93, 8.73], "O60": [5.53, 0.92, 7.24], "O68": [5.01, 9.98, 5.1], "O77": [3.93, 3.35, 8.53], "O84": [6.63, 6.53, 1.31], "O90": [5.78, 8.35, 3.0], "O92": [3.17, 0.81, 5.86], "O93": [1.77, 11.35, 1.34], "O95": [0.39, 1.2, 5.29], "O97": [1.09, 10.59, 6.91], "O99": [10.22, 0.97, 0.3], "O101": [10.85, 9.52, 2.1], "O102": [5.69, 4.0, -0.54], "O106": [8.85, 6.96, 10.05]}}]}